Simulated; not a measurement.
{"formula": "NaCmCl4", "space_group": "P-1", "property": "relaxed structure and formation energy", "method": {"name": "r²SCAN+rVV10", "program": "dft", "known_error": "On compounds of Pa to Cm in our tests, with or without rVV10, it missed over 50 measured formation enthalpies by 0.07 to 0.08 eV per atom and 147 volumes by 2.2% on average."}, "notes": ["DFT took every step of the relaxation. No distortion of lower symmetry was looked for, except any that an order of spins or orbitals brings, so the crystal may be unstable against one.", "The values with spin–orbit coupling rest on a further run, with no atom moved and the spins started along c. All the others leave it out. With Pa to Cm we haven't tested the coupling's effect on the formation energy against measurement, and it can differ much between functionals and between programs.", "The hull is built from a list of measured and predicted phases of these elements, in the same method. Most of those were relaxed by a learned potential and then loosely by DFT, which in a few left the potential's cell as it was.", "In our tests the cohesive energies of Th to Cm missed by up to 1 eV per atom.", "The density takes Cm's mass number as 247.", "A label such as Cl1 counts that element's sites, in the structure's order.", "The formation energy is relative to bcc Na, antiferromagnetic distorted double hcp Cm and Cl₂ molecules.", "Nearly all the compounds of Cm from which the hull is built are copies of like elements' compounds, so a missing competing phase is likelier than usual.", "Curium has no stable isotope, so this crystal is radioactive.", "The gap of a halide in r²SCAN+rVV10 is typically 25 to 35% too narrow, by our tests.", "With spin–orbit coupling a gap in r²SCAN+rVV10 is usually too narrow, so it needn't be nearer the real one than the gap without.", "r²SCAN+rVV10 can choose the wrong magnetic order, or give one to a crystal that really has none."], "structure": {"cell": {"a": 6.562, "b": 6.73, "c": 6.97, "alpha": 89.91, "beta": 88.68, "gamma": 80.56}, "sites": [["Na", "2i", 0.2235, 0.1895, 0.0436], ["Cm", "2i", 0.2118, 0.7026, 0.4423], ["Cl", "2i", 0.0603, 0.4963, 0.7534], ["Cl", "2i", 0.0833, 0.9947, 0.7215], ["Cl", "2i", 0.4011, 0.7844, 0.1209], ["Cl", "2i", 0.4176, 0.3012, 0.3845]], "relaxed_in": "r²SCAN+rVV10", "before_relaxation": {"source": "a guess, made by putting other elements into another crystal's structure, with its cell estimated from like compounds, by learned potentials and a fit to DFT's volumes", "space_group": "P-1", "cell": {"a": 6.714, "b": 6.809, "c": 7.037, "alpha": 89.58, "beta": 87.9, "gamma": 78.9}, "sites": [["Na", "2i", 0.2302, 0.1911, 0.0337], ["Cm", "2i", 0.2118, 0.7, 0.4473], ["Cl", "2i", 0.0491, 0.4989, 0.7451], ["Cl", "2i", 0.087, 0.9979, 0.7138], ["Cl", "2i", 0.4008, 0.7983, 0.1393], ["Cl", "2i", 0.4333, 0.3138, 0.3732]]}}, "values": {"formation_energy_eV_per_atom": -2.446, "energy_above_hull_meV_per_atom": 23, "cohesive_energy_eV_per_atom": 4.2, "band_gap_eV": 4.01, "gap_is_direct": false, "least_direct_gap_eV": 4.03, "density_g_per_cm3": 4.51, "volume_Å3_per_atom": 25.3, "magnetic_order": "antiferromagnetic", "kind_of_order_is_decided_in_this_method": true, "net_moment_μB_per_formula_unit": 0.0, "formation_energy_with_spin_orbit_eV_per_atom": -2.431, "band_gap_with_spin_orbit_eV": 3.6, "dimensions_of_bonding": 3, "is_polar": false, "nearest_neighbours_Å": {"Cm–Cl": 2.64, "Na–Cl": 2.72}, "neighbours": {"Na": "7 Cl at 2.72 to 2.99 Å", "Cm": "7 Cl at 2.64 to 2.84 Å", "Cl1": "2 Cm at 2.78 and 2.82 Å and 2 Na at 2.92 and 2.98 Å", "Cl2": "2 Cm at 2.78 and 2.83 Å and 2 Na at 2.85 and 2.99 Å", "Cl3": "1 Cm at 2.64 Å and 2 Na at 2.72 and 2.84 Å", "Cl4": "2 Cm at 2.74 and 2.84 Å and 1 Na at 2.88 Å"}, "lowest_mixture_of_other_formulas": [{"formula": "CmCl3", "space_group": "P6_3/m", "share_of_atoms": 0.667, "formation_energy_eV_per_atom": -2.631}, {"formula": "NaCl", "space_group": "Fm-3m", "share_of_atoms": 0.333, "formation_energy_eV_per_atom": -2.147, "structure_is_from": "the Materials Project"}], "energy_above_that_mixture_meV_per_atom": 23}, "notes_on_the_results": {"notes": ["Through its 7 Cl, Na shares edges with 3 Na and 4 Cm, and corners with 4 Cm. Through its 7 Cl, Cm shares edges with 4 Na and 3 Cm, and corners with 4 Na.", "Another structure of this formula, one built by analogy with a form of NaErCl₄, in space group P2/c, lies 30 meV per atom above the crystal.", "The relaxed crystal is itself among the listed phases, one built by analogy with a form of NaGdCl₄.", "The band gap is indirect, from Γ to the zone-boundary point k = (0.5, 0.5, 0.5). The least direct gap lies at Γ. Here k is in the reciprocal axes of the conventional cell."]}, "run_times": {"relaxation_and_ground_state": ["r²SCAN+rVV10 single point, 19 runs (spin-polarised): from 15 s (12 atoms, 3×3×3 k-mesh, light settings) to 2.0 min (12 atoms, 144 k-points) on 16 vCPUs (Intel Xeon), summing to 11 min.", "r²SCAN+rVV10 single point, 5 runs (12 atoms, 24 k-points, spin-polarised, light settings): 34 to 55 s each on 4 vCPUs (Intel Xeon), summing to 4.0 min.", "r²SCAN+rVV10 relaxation (12 atoms, 36 k-points, spin-polarised, 9 steps): 3.0 min on 16 vCPUs (Intel Xeon).", "r²SCAN+rVV10 single point with band energies, 3 runs (12 atoms, spin-polarised): from 51 s (3×3×3 k-mesh, bands at 14 k-points) to 2.8 min (144 k-points, bands at 29 k-points) on 16 vCPUs (Intel Xeon), summing to 5.6 min.", "r²SCAN+rVV10+SOC single point with band energies, 2 runs (12 atoms, 3×3×3 k-mesh): 3.7 min (bands at 14 k-points) and 22 min (with a search for the band edges over many further k-points) on 16 vCPUs (Intel Xeon).", "Together these used 12 vCPU-hours."]}}